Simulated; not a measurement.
{"material": "amorphous SiO₂/largely crystalline HfO₂ with an oxide layer of 50% Dy and 50% W", "family": "dipole layers between amorphous silica and largely crystalline hafnia", "design": {"dopant": "Dy", "codopant": "W", "share": 50}, "added_cations_1e14_per_cm2": {"Dy": 3.63, "W": 3.63}, "method": "Learned potentials made this structure. NEP89 quenched the two films, and PET-MAD relaxed them, and then, with every mass set to 25 u, melted the middle of the stack at 5000 K, held it at 3200 K for 4.5 ps, cooled it to 1400 K in 9 ps and then to 100 K, and relaxed it. r²SCAN in our DFT code at 500 eV (PAW, Γ point, dipole correction) then relaxed it for up to 12 steps, towards 0.12 eV/Å. Atoms tagged 0 stayed where the potentials put them, and those tagged 2 moved as one body. The undoped stacks' and crystalline oxides' values were calculated beforehand in our DFT code, with the same PAW files. A threshold shift is the vacuum step of a blank, which is the same stack with a layer of HfO₂, less this stack's. The learned potential is poor for open 4f shells, so it melted Y in place of Dy, and only the DFT relaxation tells the two apart. There Dy is trivalent, with its 4f electrons held in the core, so their levels are left out of the gap.", "check_against_measurements": "This method missed its check: for six elements, differences between mean shifts were 0.32 V off, where 0.25 was allowed and predicting no change gives 0.44. That supports a large change's direction, and not its size. The other quantities are unchecked. Measured with Dy alone, in other stacks: about −0.25 V from a 1 nm cap, of which an unknown share reached the interface (Van Elshocht et al., Journal of Vacuum Science and Technology B 27, 209, 2009). No measured shift was compared for W.", "limits": "There is no silicon channel, gate metal or fixed charge, and the layer was put at the interface by hand. The potentials have no explicit long-range electrostatics. PET-MAD's energies favour large dipoles more than r²SCAN's do, so it probably exaggerates differences between layers. The slab's free faces can set its gap. The melt's height is fixed by an assumed volume for each oxide, which the added thickness mostly repeats.", "note": "This is one small glass. Its step scatters from glass to glass by 0.6 to 1.2 V, depending on the layer, so only the mean of many is a prediction. A state's shares are as our DFT code divides it among the atoms, and another division would give other shares.", "caution": "Some of these results are doubtful; see the notes after them.", "zero_of_the_shifts": "The blank only adds HfO₂ to HfO₂, which should shift nothing, yet its vacuum step lies 0.26 ± 0.05 V from that of the stack with no layer, for an unknown cause. So the zero of these shifts is unsure by about that much, and those from the blank were mostly more negative than the measured ones.", "threshold_shift_of_all_cells_V": {"mean": -0.297, "standard_error": 0.073, "cells": 128, "mean_from_the_stack_with_no_layer": -0.032}, "r2SCAN": {"vacuum_step_hafnia_less_silica_eV": -1.792, "slab_gap_eV": 2.911, "highest_filled_state_shares": {"O": 0.95, "Si": 0.04, "Hf": 0.0, "Dy": 0.01, "W": 0.0}, "lowest_empty_state_shares": {"O": 0.39, "Si": 0.01, "Hf": 0.03, "Dy": 0.0, "W": 0.57}, "threshold_shift_V": 0.097, "largest_force_left_eV_per_angstrom": 0.097, "dopants": {"Dy": {"effective_coordination_number": 5.73, "oxygen_bond_angstrom": 2.279, "share_of_its_oxygens_on_Si": 0.38, "share_of_its_oxygens_on_Hf": 0.33}, "W": {"effective_coordination_number": 4.6, "oxygen_bond_angstrom": 1.834, "share_of_its_oxygens_on_Si": 0.16, "share_of_its_oxygens_on_Hf": 0.42}}, "Si_O_Si_bridges": 42, "oxygens_on_one_Si": 12, "O_O_bonds": 0}, "structure_from_the_learned_potentials": {"cell_angstrom": [10.5, 10.5, 30.0], "elements": "O O O O O Si Si O O O O O O O Si O O Si O O O Si Si Si Si O O Si O O O Si O Si O O O O O O O Si O O O Si O Si O O Si Si O O Si O Si O O Si Si O O O Si O Si O O Si O Si O O O O Hf Hf O Hf Hf O O O O O O O O Hf O O Hf Hf O Hf O Hf Hf O O O Hf O Hf Hf O Hf O Hf O O O O Hf O Hf Hf O Hf O Hf O Hf O O O O O O O O O O O O O O O Hf Hf Hf O O Dy Dy W O O O Dy O O W O O O O O O O O O W O O O W Dy O", "tags": "00010000110000011110000101110100111110010010011010111110110100111001111021121221221111122221212221111121122211212212122211121112221211222121211211111111111111111111111111", "positions_angstrom": [[8.595, 2.858, 5.324], [7.49, 2.323, 7.634], [4.572, 2.184, 7.918], [2.894, 4.312, 15.592], [8.938, 7.068, 8.575], [7.246, 3.088, 6.225], [4.482, 1.883, 6.329], [7.182, 4.684, 6.507], [4.504, 2.45, 10.861], [4.809, 0.144, 9.653], [0.291, 10.341, 7.988], [3.583, 8.041, 5.872], [9.866, 8.601, 6.282], [5.073, 6.066, 6.436], [10.054, 2.414, 5.926], [10.338, 4.814, 11.512], [2.024, 6.638, 11.681], [4.22, 1.682, 9.43], [2.658, 1.136, 9.344], [5.875, 2.416, 5.645], [7.478, 7.368, 6.474], [3.532, 6.531, 6.476], [8.811, 2.454, 8.556], [3.277, 5.577, 11.725], [6.568, 6.095, 7.01], [8.772, 3.593, 9.682], [2.7, 9.158, 10.57], [0.703, 2.135, 15.646], [2.935, 6.519, 7.996], [3.201, 4.878, 10.207], [10.207, 0.818, 5.588], [3.209, 9.513, 6.459], [2.608, 4.637, 12.877], [10.24, 8.97, 11.943], [1.191, 9.344, 12.589], [2.028, 1.324, 16.271], [8.957, 1.129, 9.441], [2.65, 5.409, 5.662], [6.499, 6.269, 8.632], [2.981, 0.725, 12.21], [4.184, 0.282, 6.084], [2.167, 3.931, 6.203], [0.909, 5.923, 9.468], [8.343, 9.506, 8.101], [10.048, 2.59, 7.536], [7.614, 6.903, 9.644], [1.311, 2.798, 14.282], [9.527, 10.202, 8.998], [8.014, 5.77, 10.734], [0.786, 3.398, 5.5], [2.7, 3.645, 14.128], [2.749, 9.599, 12.15], [9.944, 9.572, 10.466], [4.702, 6.157, 12.038], [0.616, 6.188, 11.038], [2.064, 4.099, 7.838], [3.26, 10.096, 9.422], [3.954, 8.873, 12.867], [1.741, 9.798, 5.864], [8.838, 4.445, 11.018], [8.673, 8.107, 7.306], [3.147, 9.31, 8.062], [10.152, 7.333, 11.71], [6.574, 9.443, 14.089], [5.759, 0.304, 14.311], [3.262, 2.797, 5.798], [2.335, 5.307, 8.908], [7.018, 8.079, 10.535], [5.572, 0.984, 12.845], [4.226, 1.747, 12.342], [9.305, 9.086, 13.287], [0.245, 10.005, 6.398], [3.994, 2.689, 24.61], [0.49, 2.727, 21.048], [0.774, 7.831, 18.956], [1.553, 2.688, 24.67], [7.328, 0.881, 20.818], [2.702, 4.438, 24.244], [9.202, 7.937, 22.656], [4.875, 9.754, 19.342], [0.114, 6.187, 23.146], [9.243, 9.693, 24.606], [5.841, 6.016, 20.823], [0.439, 3.239, 16.842], [0.475, 6.201, 21.034], [3.34, 0.751, 18.993], [4.718, 9.653, 17.327], [9.242, 2.692, 24.608], [6.801, 2.69, 24.663], [2.701, 0.937, 24.243], [6.482, 0.94, 22.845], [3.342, 4.228, 18.721], [7.948, 4.439, 24.237], [2.0, 4.369, 20.738], [1.553, 9.686, 24.669], [0.116, 2.689, 23.14], [9.205, 0.946, 22.652], [9.784, 2.788, 18.772], [1.6, 1.068, 20.463], [5.787, 9.706, 21.137], [6.063, 0.994, 19.215], [1.608, 7.281, 15.3], [2.702, 7.936, 24.246], [8.357, 2.087, 17.537], [9.916, 6.132, 19.244], [5.364, 6.19, 23.136], [6.478, 4.44, 22.846], [7.949, 7.939, 24.238], [2.268, 9.444, 17.071], [4.548, 2.576, 19.345], [3.954, 0.94, 22.658], [8.51, 7.505, 18.599], [6.802, 6.19, 24.661], [3.995, 9.692, 24.615], [7.359, 7.933, 20.712], [3.953, 7.944, 22.659], [1.84, 7.85, 20.684], [7.951, 0.94, 24.235], [1.23, 0.939, 22.854], [0.117, 9.687, 23.139], [0.768, 4.435, 19.104], [7.224, 4.409, 20.371], [8.334, 2.536, 20.317], [5.364, 2.689, 23.137], [10.233, 8.707, 16.248], [8.281, 9.694, 20.546], [8.348, 6.186, 20.713], [1.228, 4.44, 22.858], [1.555, 6.187, 24.676], [3.998, 6.19, 24.612], [1.09, 9.714, 21.092], [6.803, 9.69, 24.664], [6.136, 8.14, 19.103], [3.465, 8.435, 19.711], [9.199, 4.446, 22.653], [3.951, 4.444, 22.656], [9.243, 6.189, 24.617], [2.952, 6.094, 20.634], [1.23, 7.934, 22.857], [6.671, 2.632, 16.874], [5.364, 9.69, 23.14], [1.913, 4.8, 17.268], [8.25, 7.063, 15.795], [6.48, 7.941, 22.847], [8.566, 10.164, 15.213], [4.479, 6.406, 19.013], [3.571, 0.444, 16.772], [8.079, 3.776, 12.367], [7.178, 6.252, 13.501], [6.11, 3.812, 18.612], [5.848, 7.945, 12.381], [4.644, 1.976, 17.176], [7.018, 3.971, 15.354], [1.28, 7.916, 16.97], [9.531, 5.072, 14.375], [4.26, 0.289, 15.081], [8.652, 4.588, 18.838], [9.97, 1.218, 15.294], [5.88, 6.579, 17.139], [3.951, 2.719, 13.62], [7.251, 9.364, 16.846], [5.769, 2.82, 21.021], [6.7, 1.205, 15.329], [7.321, 7.635, 17.207], [3.01, 2.621, 20.708], [2.734, 6.658, 17.563], [0.25, 6.126, 17.194], [7.874, 4.727, 13.949], [10.111, 7.251, 14.484], [0.445, 1.192, 18.937]]}, "structure_after_r2SCAN": {"cell_angstrom": [10.5, 10.5, 30.0], "elements": "O O O O O Si Si O O O O O O O Si O O Si O O O Si Si Si Si O O Si O O O Si O Si O O O O O O O Si O O O Si O Si O O Si Si O O Si O Si O O Si Si O O O Si O Si O O Si O Si O O O O Hf Hf O Hf Hf O O O O O O O O Hf O O Hf Hf O Hf O Hf Hf O O O Hf O Hf Hf O Hf O Hf O O O O Hf O Hf Hf O Hf O Hf O Hf O O O O O O O O O O O O O O O Hf Hf Hf O O Dy Dy W O O O Dy O O W O O O O O O O O O W O O O W Dy O", "tags": "00010000110000011110000101110100111110010010011010111110110100111001111021121221221111122221212221111121122211212212122211121112221211222121211211111111111111111111111111", "positions_angstrom": [[8.595, 2.858, 5.324], [7.49, 2.323, 7.634], [4.572, 2.184, 7.918], [3.303, 4.094, 15.333], [8.938, 7.068, 8.575], [7.246, 3.088, 6.225], [4.482, 1.883, 6.329], [7.182, 4.684, 6.507], [4.813, 2.328, 10.792], [5.01, 0.061, 9.493], [0.291, 10.341, 7.988], [3.583, 8.041, 5.872], [9.866, 8.601, 6.282], [5.073, 6.066, 6.436], [10.054, 2.414, 5.926], [10.364, 4.75, 11.475], [2.079, 6.402, 11.815], [4.376, 1.592, 9.401], [2.824, 1.023, 9.482], [5.875, 2.416, 5.645], [7.478, 7.368, 6.474], [3.532, 6.531, 6.476], [8.811, 2.454, 8.556], [3.398, 5.404, 11.657], [6.568, 6.095, 7.01], [8.768, 3.629, 9.63], [3.064, 8.964, 10.572], [1.11, 1.832, 15.428], [2.935, 6.519, 7.996], [3.268, 4.829, 10.117], [10.207, 0.818, 5.588], [3.209, 9.513, 6.459], [2.838, 4.264, 12.639], [10.44, 8.951, 11.856], [1.432, 9.236, 12.474], [2.424, 1.032, 16.079], [8.962, 1.131, 9.453], [2.65, 5.409, 5.662], [6.499, 6.269, 8.632], [3.363, 0.542, 12.173], [4.184, 0.282, 6.084], [2.167, 3.931, 6.203], [0.948, 5.934, 9.484], [8.343, 9.506, 8.101], [10.048, 2.59, 7.536], [7.631, 6.883, 9.642], [1.743, 2.467, 14.077], [9.527, 10.202, 8.998], [8.04, 5.763, 10.765], [0.786, 3.398, 5.5], [3.087, 3.359, 13.92], [3.033, 9.435, 12.14], [10.045, 9.566, 10.426], [4.806, 6.01, 11.951], [0.691, 6.091, 11.055], [2.064, 4.099, 7.838], [3.46, 9.995, 9.432], [4.137, 8.655, 12.948], [1.741, 9.798, 5.864], [8.851, 4.416, 10.997], [8.673, 8.107, 7.306], [3.147, 9.31, 8.062], [10.3, 7.306, 11.661], [6.862, 9.166, 14.036], [6.155, 0.085, 14.141], [3.262, 2.797, 5.798], [2.335, 5.307, 8.908], [7.072, 8.06, 10.548], [5.984, 0.743, 12.661], [4.632, 1.546, 12.234], [9.582, 9.034, 13.223], [0.245, 10.005, 6.398], [4.574, 2.372, 24.265], [0.997, 2.416, 20.687], [1.268, 7.528, 18.665], [2.133, 2.371, 24.326], [7.835, 0.561, 20.456], [3.282, 4.12, 23.9], [9.782, 7.62, 22.311], [5.41, 9.433, 18.977], [0.694, 5.87, 22.801], [9.823, 9.375, 24.261], [6.389, 5.736, 20.537], [0.877, 2.96, 16.602], [1.026, 5.885, 20.704], [3.852, 0.428, 18.762], [5.216, 9.427, 16.977], [9.822, 2.375, 24.264], [7.381, 2.372, 24.318], [3.281, 0.62, 23.899], [7.062, 0.623, 22.5], [3.817, 3.93, 18.472], [8.528, 4.122, 23.892], [2.536, 4.086, 20.408], [2.132, 9.369, 24.324], [0.695, 2.372, 22.795], [9.785, 0.628, 22.308], [10.331, 2.467, 18.543], [2.131, 0.742, 20.143], [6.302, 9.452, 20.778], [6.588, 0.748, 18.809], [2.105, 7.045, 15.037], [3.281, 7.619, 23.901], [8.895, 1.665, 17.366], [10.424, 5.818, 18.924], [5.943, 5.873, 22.791], [7.058, 4.123, 22.501], [8.529, 7.621, 23.893], [2.794, 9.163, 16.844], [5.016, 2.292, 19.092], [4.534, 0.623, 22.314], [8.986, 7.14, 18.254], [7.382, 5.873, 24.317], [4.575, 9.375, 24.271], [7.879, 7.593, 20.399], [4.533, 7.626, 22.314], [2.386, 7.536, 20.347], [8.531, 0.623, 23.891], [1.81, 0.621, 22.51], [0.697, 9.37, 22.794], [1.262, 4.153, 18.809], [7.759, 4.098, 20.085], [8.843, 2.235, 20.064], [5.944, 2.372, 22.792], [10.785, 8.503, 16.061], [8.783, 9.368, 20.193], [8.896, 5.88, 20.416], [1.808, 4.123, 22.514], [2.134, 5.87, 24.332], [4.577, 5.873, 24.268], [1.632, 9.392, 20.762], [7.382, 9.373, 24.319], [6.629, 7.79, 18.807], [4.009, 8.125, 19.368], [9.779, 4.128, 22.309], [4.53, 4.126, 22.311], [9.823, 5.872, 24.272], [3.509, 5.798, 20.33], [1.81, 7.616, 22.512], [7.17, 2.211, 16.808], [5.943, 9.373, 22.795], [2.366, 4.535, 17.001], [8.681, 7.284, 15.412], [7.059, 7.623, 22.502], [8.938, 9.915, 15.146], [5.017, 6.061, 18.67], [4.002, 0.21, 16.534], [8.156, 3.666, 12.32], [7.077, 5.964, 13.641], [6.578, 3.566, 18.39], [6.018, 7.709, 12.422], [5.041, 1.745, 16.954], [7.47, 3.667, 15.39], [1.792, 7.657, 16.705], [9.684, 5.104, 14.203], [4.63, 0.14, 14.83], [9.168, 4.257, 18.554], [10.373, 0.942, 15.066], [6.376, 6.394, 16.761], [4.43, 2.546, 13.494], [7.72, 9.272, 16.907], [6.295, 2.469, 20.713], [7.122, 0.954, 15.149], [7.771, 7.495, 16.939], [3.513, 2.315, 20.456], [3.231, 6.349, 17.307], [0.729, 5.847, 16.888], [8.04, 4.563, 13.94], [10.603, 7.156, 14.197], [0.993, 0.859, 18.615]]}, "notes_on_the_results": {"known_limit": "Where our DFT code holds a lanthanide's 4f shell in the core, it uses pslibrary's PAW files with an added f projector. That projector was set by agreement with VASP, so a repeat in VASP isn't wholly independent. "}, "run_times": ["melt and quench of 2 cells with the learned potential PET-MAD, 64 runs (170 atoms): 2,054 to 5,430 s each on 4 vCPUs (AMD EPYC, Intel Xeon).", "r²SCAN relaxation in our DFT code, 128 runs (170 atoms): 115 to 960 s each on 16 vCPUs (AMD EPYC, Intel Xeon).", "HSE06 single point in our DFT code, 4 runs (170 atoms): 704 to 1,156 s each on 16 vCPUs (AMD EPYC, Intel Xeon)."]}